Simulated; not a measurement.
{"formula": "Fe4P3", "space_group": "C2/m", "property": "orbital make-up of the electronic states", "method": {"name": "r²SCAN, with Löwdin's projections of the states", "program": "our DFT code", "known_error": "In our tests on 61 crystals, our DFT code and VASP agreed within 0.05 eV on a centre and 1 point on a share nine times in ten, but another choice of orbitals often changes a share by 10 to 60% of itself, and typically moves a centre by 0.1 eV, or by 0.3 for an early metal's d and 0.7 for a metal's p."}, "notes": ["Our DFT code projects the states on free atoms' orbitals, made orthogonal by Löwdin's method, and our own script averages over energy, so counts and shares are approximate.", "A shell's centre is the mean energy of the middle 80% of its filled states, over all its element's atoms, and its marks are the means around their 10% and 90% points. Its count includes its share of the bonds, so a formally empty shell has one too.", "Energies are from the Fermi level, and states are counted down to −12 eV, or −17 for P 3p. A shell may have gaps between its marks, so its centre is a mean and needn't be a level. Weight in a distant band can pull a mark far out, and the centre too.", "Densities of states are of both spins, and are converged to about 5%, except beside narrow peaks and in dips. Those at the Fermi level are averaged over about 0.1 eV, so beside a steep edge they take in its tail.", "The rest of the states lies in shells that aren't named, such as most elements' outer s, or in no orbital, as between the atoms. Most metals' empty p shells aren't projected on, so their neighbours' counts and shares take in part of that weight.", "The remaining notes are on the crystal's structure and ground state.", "r²SCAN puts the magnetic metals Cr, Fe and Co too low in energy beside many of their compounds, so one that has been made can seem unstable, most of all where that element is among its competing phases.", "r²SCAN can give a metal moments that are too large, or that the real one lacks, and can choose the wrong order."], "structure": {"cell": {"a": 12.466, "b": 3.101, "c": 8.584, "beta": 99.83}, "sites": [["Fe", "2a", 0, 0, 0], ["Fe", "2c", 0, 0, 0.5], ["Fe", "4i", 0.2161, 0, 0.1795], ["Fe", "4i", 0.3436, 0, 0.566], ["Fe", "4i", 0.43, 0, 0.2578], ["P", "4i", 0.0621, 0, 0.2641], ["P", "4i", 0.1818, 0, 0.6506], ["P", "4i", 0.344, 0, 0.0069]], "relaxed_in": "r²SCAN", "starting_structure": "a guess, made by putting other elements into a known structure and scaling its cell"}, "values": {"filled_shells": {"Fe 3d": {"electrons_per_atom": 6.9, "centre_eV": -2.8, "lower_mark_eV": -5.5, "upper_mark_eV": -0.9}, "P 3p": {"electrons_per_atom": 3.7, "centre_eV": -5.35, "lower_mark_eV": -8.0, "upper_mark_eV": -2.3}}, "states_at_the_fermi_level_per_eV_per_atom": 0.34, "mean_states_per_eV_per_atom_in_ranges_from_the_fermi_level": {"−1.5 to 0 eV": 0.7, "−0.3 to 0 eV": 0.37, "0 to 0.3 eV": 0.33, "0 to 1.5 eV": 0.69}, "shares_at_the_fermi_level_percent": {"Fe 3d": 81, "P 3p": 13, "the rest": 7}, "states_at_the_fermi_level_per_eV_per_atom_of_its_element": {"Fe 3d": 0.48, "P 3p": 0.1}}, "ground_state": {"method": "r²SCAN", "program": "our DFT code", "energy_above_hull_meV_per_atom": 64, "magnetic_order": "antiferromagnetic"}, "notes_on_the_results": {"notes": ["Within 1.5 eV of the Fermi level the density of states, per eV and atom and averaged over about 0.1 eV, is highest (1.37) at −1.45 eV. Within 1.5 eV of the Fermi level it is lowest (0.31) at +0.10 eV."]}, "run_times": {"this_property": ["Our DFT code, r²SCAN single point with density of states (28 atoms, 165 k-points, 1,008-point k-mesh for the density of states, spin-polarised): 11 min on 16 vCPUs (Intel Xeon)."]}}